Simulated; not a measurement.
{"formula": "BaInBi3", "space_group": "Pmn2_1", "property": "orbital make-up of the electronic states", "method": {"name": "r²SCAN+rVV10, with Löwdin's projections of the states", "program": "our DFT code", "known_error": "In our tests on 61 crystals, our DFT code and VASP agreed within 0.05 eV on a centre and 1 point on a share nine times in ten, but another choice of orbitals often changes a share by 10 to 60% of itself, and typically moves a centre by 0.1 eV, or by 0.3 for an early metal's d and 0.7 for a metal's p."}, "notes": ["Our DFT code projects the states on free atoms' orbitals, made orthogonal by Löwdin's method, and our own script averages over energy, so counts and shares are approximate.", "A shell's centre is the mean energy of the middle 80% of its filled states, over all its element's atoms, and its marks are the means around their 10% and 90% points. Its count includes its share of the bonds, so a formally empty shell has one too.", "Energies are from the Fermi level, and states are counted down to −17 eV. A shell may have gaps between its marks, so its centre is a mean and needn't be a level. Weight in a distant band can pull a mark far out, and the centre too.", "Densities of states are of both spins, and are converged to about 5%, except beside narrow peaks and in dips. Those at the Fermi level are averaged over about 0.1 eV, so beside a steep edge they take in its tail.", "The rest of the states lies in shells that aren't named, such as most elements' outer s, or in no orbital, as between the atoms. Most metals' empty p shells aren't projected on, so their neighbours' counts and shares take in part of that weight.", "The empty d shell of Ba is projected on for the shares, and not for the counts.", "The d shell of Ba is wide enough to take in part of the neighbours' states, so its weight at the Fermi level can be too high.", "These states are calculated without spin–orbit coupling, which would split Ba 5p, Bi 6p and In 5p."], "caution": "The crystal's structure or ground state is in some doubt; see the notes after the results.", "values": {"filled_shells": {"Ba 5p": {"electrons_per_atom": 6.0, "centre_eV": -14.46, "lower_mark_eV": -14.6, "upper_mark_eV": -14.1}, "In 5s": {"electrons_per_atom": 1.3, "centre_eV": -5.51, "lower_mark_eV": -9.2, "upper_mark_eV": -1.6}, "In 5p": {"electrons_per_atom": 2.0, "centre_eV": null, "lower_mark_eV": null, "upper_mark_eV": -0.8}, "Bi 6s": {"electrons_per_atom": 1.8, "centre_eV": -10.97, "lower_mark_eV": -12.2, "upper_mark_eV": -6.6}, "Bi 6p": {"electrons_per_atom": 3.5, "centre_eV": -2.61, "lower_mark_eV": -5.8, "upper_mark_eV": -0.7}}, "states_at_the_fermi_level_per_eV_per_atom": 0.47, "mean_states_per_eV_per_atom_in_ranges_from_the_fermi_level": {"−1.5 to 0 eV": 0.49, "−0.3 to 0 eV": 0.44, "0 to 0.3 eV": 0.45, "0 to 1.5 eV": 0.59}, "shares_at_the_fermi_level_percent": {"Bi 6p": 59, "Ba 5d": 15, "In 5p": 10, "Bi 6s": 6, "In 5s": 6, "the rest": 5}, "states_at_the_fermi_level_per_eV_per_atom_of_its_element": {"Ba 5d": 0.35, "In 5s": 0.13, "In 5p": 0.25, "Bi 6s": 0.046, "Bi 6p": 0.46}}, "structure": {"cell": {"a": 7.193, "b": 6.814, "c": 7.259}, "sites": [["Ba", "2a", 0, 0.188, 0], ["In", "2a", 0, 0.6399, 0.2816], ["Bi", "2a", 0, 0.9392, 0.5757], ["Bi", "4b", 0.2293, 0.6868, 0.919]], "relaxed_in": "r²SCAN+rVV10", "starting_structure": "a calculated one from the Alexandria database"}, "ground_state": {"method": "r²SCAN+rVV10", "program": "our DFT code", "energy_above_hull_meV_per_atom": 118, "magnetic_order": "none"}, "notes_on_the_results": {"notes": ["Part of In 5p lies far down, among the s bands, which pull its lower mark down to −11.5 eV, and can pull its centre too, which comes out at −3.87 eV, so neither is given as a value.", "Within 1.5 eV of the Fermi level the density of states, per eV and atom and averaged over about 0.1 eV, is highest (0.97) at +0.95 eV. It stays above half of that from +0.28 to +1.23 eV. Within 1.5 eV of the Fermi level it is lowest (0.38) at −0.80 eV.", "The remaining notes are on the crystal's structure and ground state.", "The crystal's relaxation moved far from the starting structure."]}, "run_times": {"this_property": ["Our DFT code, r²SCAN+rVV10 single point with density of states, 2 runs (10 atoms, 5×5×5 k-mesh, 810-point k-mesh for the density of states): 43 s to 1.8 min each on 16 vCPUs.", "Of these, the runs added for the analysis of the shells (methods run: r²SCAN+rVV10) used 29 vCPU-minutes.", "Of these, the runs added for the analysis of the Fermi level (methods run: r²SCAN+rVV10) used 11 vCPU-minutes.", "A calculation may also rest on runs that weren't added for it."]}}